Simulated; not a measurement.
{"formula": "TiMnPd2", "space_group": "I4/mmm", "property": "electric field gradients and quadrupole couplings", "method": {"name": "r²SCAN", "program": "our DFT code", "known_error": "In our tests on 74 crystals, none a known magnet or with a U, 83 quadrupole couplings lay typically 10% from the measured ones, but small ones can be far off, and in four salts with nearly degenerate d orbitals Fe's Mössbauer splittings were mostly 1.6 to 3 times too large."}, "notes": ["The gradients are for atoms at rest. Vzz is the tensor's principal value of largest size. A coupling is the size of eQVzz/h, for the isotope's tabulated quadrupole moment Q (Stone, IAEA, INDC(NDS)-0833, 2021).", "The gradient at Pd is what is left of large parts that cancel. In our repeats of gradients over 0.3 × 10²¹ V/m² that passed our other checks, our DFT code's and VASP's sizes differed by over a quarter at 3 of 36 sites of Pd and 12 of 55 of Pt.", "The gradients are those of the magnetic state, whose order, uneven filling of the orbitals or slight distortion can give a site a gradient or an asymmetry that the structure's symmetry forbids. Where it makes a site's atoms differ, the largest is given. An NQR line leaves out the hyperfine field of that order, which would split it.", "The remaining notes are on the crystal's structure and ground state.", "r²SCAN can give a metal moments that are too large, or that the real one lacks, and can choose the wrong order."], "caution": "Some of these results are doubtful; see the notes after them.", "values": {"sites": {"Ti": {"Vzz_1e21_V_per_m2": 0.39, "asymmetry": 0.0, "isotope": "49Ti", "quadrupole_coupling_size_MHz": 2.31, "highest_NQR_line_MHz": 0.496}, "Mn": {"Vzz_1e21_V_per_m2": -0.89, "asymmetry": 0.0, "Vzz_axis": "along c", "isotope": "55Mn", "quadrupole_coupling_size_MHz": 7.13, "highest_NQR_line_MHz": 2.14}, "Pd": {"Vzz_1e21_V_per_m2": -1.88, "asymmetry": 0.0, "isotope": "105Pd", "quadrupole_coupling_size_MHz": 30.0, "highest_NQR_line_MHz": 9.0}}}, "structure": {"cell": {"a": 4.001, "c": 7.507}, "sites": [["Ti", "2a", 0, 0, 0], ["Mn", "2b", 0, 0, 0.5], ["Pd", "4d", 0, 0.5, 0.25]], "relaxed_in": "r²SCAN", "starting_structure": "a calculated one from the Alexandria database"}, "ground_state": {"method": "r²SCAN", "program": "our DFT code", "energy_above_hull_meV_per_atom": 18, "magnetic_order": "antiferromagnetic"}, "notes_on_the_results": {"notes": ["By Löwdin's projections, Mn's d orbitals hold 5.47 electrons, and dxy + dx²−y² − (dxz + dyz)/2 − dz² is +0.05, with z along the axis of Vzz. These counts move charge from anions to cations, so they compare only between sites with like neighbours, and to about 0.03 electron. A positive imbalance makes Vzz more positive, but uneven p orbitals, which aren't counted, often outweigh it.", "At Ti and Pd, a coarser mesh of k-points may change the gradient by up to a quarter, or by 0.04 × 10²¹ V/m² where it is small."]}, "run_times": {"this_property": ["Our DFT code, r²SCAN single point with electric field gradients, 2 runs (8 atoms, spin-polarised): 16 s (1,452 k-points) and 30 s (3,200 k-points) on 16 vCPUs (AMD EPYC).", "Our DFT code, r²SCAN single point (8 atoms, 720 k-points, spin-polarised): 36 s on 4 vCPUs (AMD EPYC).", "Together these used 15 vCPU-minutes."]}}